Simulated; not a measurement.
{"material": "ZrO2 with Sr on 3.12% of the cation sites and compensating vacancies on 1.56% of the O sites, stress-free", "wanted": "its permittivity, stiffness and piezoelectric constants", "series": ["Fluorite oxides with 1 Sr on cation sites and 1 anion vacancy, in a cell of 32 formula units, stress-free: the host changes", "ZrO2 with 1 X on cation sites and 1 anion vacancy, in a cell of 32 formula units, stress-free: the element X changes", "ZrO2 with n Sr on cation sites and n anion vacancies, in a cell of 32 formula units, stress-free: the number n changes"], "method": "Plane-wave PAW DFT in our DFT code, at 0 K, in a neutral periodic cell of 32 formula units, Zr31SrO63, with a smooth cutoff centred at 570 eV (510 in HSE06). Structures were searched with the learned potential PET-MAD, and relaxed on the forces of r²SCAN+rVV10. The cations are in one fixed quasi-random arrangement. Vacancies and guest anions are on the lowest sites that a search of each stress-free phase found. The search for the tetragonal phase leans against forms in which Hf and Zr lose their eighth bond, so such a form can lie lower. The cell's edges are relaxed and its angles held, but for the monoclinic one. Values in r²SCAN, PBEsol, LDA and HSE06 are each relaxed again in that functional, on its own lattice. Gaps are between the last filled and the first empty level on four k-points that include Γ, after a search for lower electronic states. Optical permittivities and Born charges are by perturbation theory, on k-points that our DFT code refines. The ions' harmonic response, the stiffness and the Berry phases are by finite differences on the k-point (¼, ¼, ¼), and in HSE06 on those four points.", "definitions": "Permittivities are relative and at fixed strain, stiffnesses are at fixed field, and piezoelectric constants are the proper ones. All are those of one domain, with no part from moving walls, hopping defects or a change of phase. Axes 1, 2 and 3 are x, y and z, which lie along or near each cell's a, b and c. In the polar phase a is the long axis, and c points along the polarisation as counted from the fluorite structure. The tetragonal phase has a cell like the fluorite's, and its fourfold axis is that of its largest shift, which is usually a. d33f is along c, with the plane across it clamped. A mean is a third of the trace. The effective polar frequency is that at which one vibration with all the Born charges' strength would give the ions' part of the permittivity. The shifts are means along axis 3, for a field or a strain along it, and linearity is tested only there. Coordinations are Hoppe's effective ones.", "known_errors": ["Mean errors of r²SCAN+rVV10 against measurements at room temperature, with marks that were set beforehand: monoclinic and polar fluorites' static permittivity, 17% on 4 values (mark 25%); bulk yttria-stabilised zirconia's static permittivity, 21% on 4 values (mark 20%) and 44% on 1 change with doping, which misses; doped tetragonal and cubic films' static permittivity, 41% on 6 values (mark 25%), which misses; yttria-stabilised zirconia's optical permittivity, 9% on 1 value (mark 10%).", "For HfO2 and its alloys alone, the sizes were off by these amounts: static permittivity −31 to +145% (8 values).", "For ZrO2 and its alloys alone, the sizes were off by these amounts: static permittivity −11 to +27% (6 values); optical permittivity +9% (1 value).", "Laboratories differ by up to about half on these permittivities. Stiffnesses, piezoelectric constants, strained films and uncompensated vacancies weren't checked against measurements.", "Against denser k-meshes, in one or two doped cells, the semilocal permittivities, stiffnesses and e33 moved by 0.2% at most, and the shears' e by under 2%, but the one k-point splits tetragonal HfO2's two equal principal values by up to 6%.", "In 16 polar cells VASP, along our DFT code's patterns of shifts, differed on average by 2.9% in the ions' part of ε33, 3.7% in e33 and 0.6% in C33.", "In 3 doped hafnias, the standard deviation between two or three quasi-random arrangements was 0 to 2% in the monoclinic phase's mean static permittivity, 1 to 5% in the polar one's, 18 to 39% in the tetragonal one's and 7 to 43% in e33.", "In 5 doped zirconias, the standard deviation between two or three quasi-random arrangements was 0 to 1% in the monoclinic phase's mean static permittivity, 1 to 10% in the polar one's, 2 to 7% in the tetragonal one's and 3 to 32% in e33."], "doubts": ["Some of these results are doubtful; see the notes after them."], "phases": {"polar orthorhombic (Pca2₁)": {"mean_static_permittivity": {"r²SCAN+rVV10": 25.2, "r²SCAN": 26.0, "PBEsol": 26.5, "LDA": 24.8, "HSE06": 25.1}, "static_permittivity_11_22_33": {"r²SCAN+rVV10": [21.6, 26.3, 27.6], "r²SCAN": [22.2, 27.4, 28.5], "PBEsol": [22.8, 28.2, 28.5], "LDA": [21.4, 26.2, 26.8], "HSE06": [21.4, 26.3, 27.5]}, "mean_optical_permittivity": {"r²SCAN+rVV10": 4.99, "r²SCAN": 4.97, "PBEsol": 5.44, "LDA": 5.43, "HSE06": 4.62}, "e33_C_per_m2": {"r²SCAN+rVV10": -1.6, "r²SCAN": -1.4, "PBEsol": -1.49, "LDA": -1.74, "HSE06": -1.31}, "e31_C_per_m2": {"r²SCAN+rVV10": -1.49, "r²SCAN": -1.75, "PBEsol": -1.38, "LDA": -1.01, "HSE06": -1.83}, "e32_C_per_m2": {"r²SCAN+rVV10": -1.98, "r²SCAN": -1.95, "PBEsol": -1.85, "LDA": -1.81, "HSE06": -1.84}, "e15_C_per_m2": {"r²SCAN+rVV10": -0.25, "r²SCAN": -0.3, "PBEsol": -0.24, "LDA": -0.15, "HSE06": -0.33}, "e24_C_per_m2": {"r²SCAN+rVV10": 0.65, "r²SCAN": 0.65, "PBEsol": 0.7, "LDA": 0.71, "HSE06": 0.56}, "d33_pm_per_V": {"r²SCAN+rVV10": -2.6, "r²SCAN": -1.7, "PBEsol": -2.5, "LDA": -3.6, "HSE06": -1.4}, "d31_pm_per_V": {"r²SCAN+rVV10": -1.9, "r²SCAN": -3.3, "PBEsol": -1.7, "LDA": 0.1, "HSE06": -3.9}, "d32_pm_per_V": {"r²SCAN+rVV10": -3.9, "r²SCAN": -3.7, "PBEsol": -3.8, "LDA": -3.8, "HSE06": -3.1}, "d15_pm_per_V": {"r²SCAN+rVV10": -3.0, "r²SCAN": -4.0, "PBEsol": -3.2, "LDA": -1.8, "HSE06": -4.4}, "d24_pm_per_V": {"r²SCAN+rVV10": 7.7, "r²SCAN": 7.9, "PBEsol": 8.9, "LDA": 8.5, "HSE06": 6.6}, "d33f_pm_per_V": {"r²SCAN+rVV10": -4.48, "r²SCAN": -3.86, "PBEsol": -4.27, "LDA": -4.87, "HSE06": -3.45}, "C11_C22_C33_GPa": {"r²SCAN+rVV10": [359, 362, 358], "r²SCAN": [338, 363, 363], "PBEsol": [348, 352, 349], "LDA": [382, 369, 359], "HSE06": [335, 379, 379]}, "C23_C13_C12_GPa": {"r²SCAN+rVV10": [119, 109, 140], "r²SCAN": [120, 102, 130], "PBEsol": [119, 110, 139], "LDA": [125, 127, 158], "HSE06": [124, 99, 129]}, "C44_C55_C66_GPa": {"r²SCAN+rVV10": [84, 81, 113], "r²SCAN": [82, 76, 108], "PBEsol": [78, 76, 108], "LDA": [83, 85, 116], "HSE06": [85, 74, 109]}, "Hill_bulk_and_shear_moduli_GPa": {"r²SCAN+rVV10": [201, 102], "r²SCAN": [196, 99], "PBEsol": [198, 96], "LDA": [214, 102], "HSE06": [199, 101]}, "gap_eV": {"r²SCAN+rVV10": 3.96, "r²SCAN": 4.0, "PBEsol": 3.52, "LDA": 3.49, "HSE06": 5.12}, "lattice_constants_A": {"r²SCAN+rVV10": [5.281, 5.066, 5.106], "r²SCAN": [5.297, 5.078, 5.121], "PBEsol": [5.267, 5.056, 5.094], "LDA": [5.222, 5.021, 5.054], "HSE06": [5.279, 5.064, 5.107]}, "what_explains_them_in_r²SCAN+rVV10": {"volume_per_cation_site_A3": 34.15, "density_g_per_cm3": 5.961, "by_element": {"Sr": {"coordination": 6.3, "bond_A": 2.444, "bader_charge_e": 1.59, "mean_born_charge_e": 2.65, "shift_against_O_pm_per_MV_per_cm": 0.92, "shift_against_O_pm_per_percent_of_strain": -2.44}, "Zr": {"coordination": 6.6, "bond_A": 2.143, "bader_charge_e": 2.69, "mean_born_charge_e": 5.35, "shift_against_O_pm_per_MV_per_cm": 0.96, "shift_against_O_pm_per_percent_of_strain": -1.17}, "O": {"coordination": 3.3, "bond_A": 2.144, "bader_charge_e": -1.35, "mean_born_charge_e": -2.67}}, "anions'_mean_polar_shift_A": 0.282, "vacancies'_and_guest_anions'_sites": [{"what": "anion vacancy", "bonded_sites": ["Sr", "Zr", "Zr"], "nearest_dopant_A": 2.0}], "effective_polar_frequency_per_cm": 300, "ions'_part_of_the_permittivity_33": {"linear": 22.7, "between fields of ±1 MV/cm": 22.7}, "with_the_ions_clamped": {"e33_C_per_m2": 0.61, "C33_GPa": 411}, "ions'_part_of_e33_C_per_m2": {"linear": -2.21, "between strains of ±0.5%": -2.21}}}, "tetragonal (P4₂/nmc)": {"mean_static_permittivity": {"r²SCAN+rVV10": 52.5, "r²SCAN": 66.1, "PBEsol": 56.5, "LDA": 41.0, "HSE06": 79.3}, "static_permittivity's_principal_values": {"r²SCAN+rVV10": [21.9, 65.7, 70.0], "r²SCAN": [24.2, 86.3, 87.8], "PBEsol": [22.7, 70.8, 76.1], "LDA": [22.6, 50.2, 50.3], "HSE06": [20.9, 72.1, 144.7]}, "mean_optical_permittivity": {"r²SCAN+rVV10": 5.04, "r²SCAN": 5.01, "PBEsol": 5.51, "LDA": 5.52, "HSE06": 4.67}, "Hill_bulk_and_shear_moduli_GPa": {"r²SCAN+rVV10": [187, 68]}, "gap_eV": {"r²SCAN+rVV10": 4.37, "r²SCAN": 4.4, "PBEsol": 3.88, "LDA": 3.82, "HSE06": 5.6}, "lattice_constants_A": {"r²SCAN+rVV10": [5.2, 5.1, 5.1], "r²SCAN": [5.225, 5.111, 5.112], "PBEsol": [5.18, 5.088, 5.087], "LDA": [5.114, 5.049, 5.049], "HSE06": [5.204, 5.096, 5.096]}, "share_of_Hf_and_Zr_with_eight_bonds_of_those_that_vacancies_allow": {"r²SCAN+rVV10": 1.0, "r²SCAN": 0.92, "PBEsol": 1.0, "LDA": 1.0, "HSE06": 0.88}, "what_explains_them_in_r²SCAN+rVV10": {"volume_per_cation_site_A3": 33.82, "density_g_per_cm3": 6.02, "by_element": {"Sr": {"coordination": 6.8, "bond_A": 2.438, "bader_charge_e": 1.59, "mean_born_charge_e": 2.63, "shift_against_O_pm_per_MV_per_cm": 2.34}, "Zr": {"coordination": 6.6, "bond_A": 2.152, "bader_charge_e": 2.69, "mean_born_charge_e": 5.42, "shift_against_O_pm_per_MV_per_cm": 2.55}, "O": {"coordination": 3.3, "bond_A": 2.155, "bader_charge_e": -1.35, "mean_born_charge_e": -2.71}}, "largest_shear_stress_that_the_held_shape_leaves_GPa": 0.7, "anions'_mean_tetragonal_shift_along_a_b_c_A": [0.26, 0.01, 0.01], "vacancies'_and_guest_anions'_sites": [{"what": "anion vacancy", "bonded_sites": ["Sr", "Zr", "Zr", "Zr"], "nearest_dopant_A": 2.1}], "effective_polar_frequency_per_cm": 198, "ions'_part_of_the_permittivity_33": {"linear": 62.7, "between fields of ±1 MV/cm": 62.6}}}, "monoclinic (P2₁/c)": {"mean_static_permittivity": {"r²SCAN+rVV10": 19.9, "r²SCAN": 20.3, "PBEsol": 20.7, "LDA": 19.5, "HSE06": 19.5}, "static_permittivity's_principal_values": {"r²SCAN+rVV10": [16.4, 21.0, 22.2], "r²SCAN": [16.9, 21.4, 22.6], "PBEsol": [17.2, 21.8, 23.2], "LDA": [16.1, 20.4, 21.9], "HSE06": [16.6, 20.3, 21.5]}, "mean_optical_permittivity": {"r²SCAN+rVV10": 4.83, "r²SCAN": 4.79, "PBEsol": 5.23, "LDA": 5.23, "HSE06": 4.46}, "Hill_bulk_and_shear_moduli_GPa": {"r²SCAN+rVV10": [164, 88]}, "gap_eV": {"r²SCAN+rVV10": 4.11, "r²SCAN": 4.16, "PBEsol": 3.63, "LDA": 3.59, "HSE06": 5.29}, "lattice_constants_A": {"r²SCAN+rVV10": [5.303, 5.138, 5.244], "r²SCAN": [5.341, 5.164, 5.239], "PBEsol": [5.308, 5.139, 5.223], "LDA": [5.253, 5.096, 5.194], "HSE06": [5.334, 5.161, 5.213]}, "what_explains_them_in_r²SCAN+rVV10": {"angles_deg": [90.0, 90.0, 99.0], "volume_per_cation_site_A3": 35.28, "density_g_per_cm3": 5.771, "by_element": {"Sr": {"coordination": 5.7, "bond_A": 2.398, "bader_charge_e": 1.59, "mean_born_charge_e": 2.68, "shift_against_O_pm_per_MV_per_cm": 0.65}, "Zr": {"coordination": 6.6, "bond_A": 2.14, "bader_charge_e": 2.68, "mean_born_charge_e": 5.27, "shift_against_O_pm_per_MV_per_cm": 0.59}, "O": {"coordination": 3.4, "bond_A": 2.143, "bader_charge_e": -1.34, "mean_born_charge_e": -2.64}}, "largest_shear_stress_that_the_held_shape_leaves_GPa": 0.4, "vacancies'_and_guest_anions'_sites": [{"what": "anion vacancy", "bonded_sites": ["Sr", "Zr", "Zr"], "nearest_dopant_A": 2.1}], "effective_polar_frequency_per_cm": 342, "ions'_part_of_the_permittivity_33": {"linear": 16.0, "between fields of ±1 MV/cm": 16.1}}}}, "changes": {"from": "ZrO2, stress-free", "the polar phase's mean static permittivity": {"r²SCAN+rVV10": 0.2, "r²SCAN": 0.2, "PBEsol": 0.1, "LDA": 0.3, "HSE06": 0.3, "methods_agree_on_the_sign": "too close to tell"}, "the polar phase's e33, in C/m²": {"r²SCAN+rVV10": 0.06, "r²SCAN": 0.08, "PBEsol": 0.07, "LDA": 0.04, "HSE06": 0.1, "methods_agree_on_the_sign": "yes"}, "the polar phase's d33 with its plane clamped, in pm/V": {"r²SCAN+rVV10": -0.05, "r²SCAN": 0.04, "PBEsol": 0.02, "LDA": -0.11, "HSE06": 0.11, "methods_agree_on_the_sign": "no"}, "the tetragonal phase's mean static permittivity": {"r²SCAN+rVV10": 3.8, "r²SCAN": 9.3, "PBEsol": 5.0, "LDA": 0.8, "HSE06": 27.0, "methods_agree_on_the_sign": "yes"}, "the monoclinic phase's mean static permittivity": {"r²SCAN+rVV10": 0.1, "r²SCAN": 0.2, "PBEsol": 0.1, "LDA": 0.0, "HSE06": 0.3, "methods_agree_on_the_sign": "too close to tell"}}, "r²SCAN+rVV10_structure_of_the_polar_phase": {"cell_A": [[10.563, 0.0, 0.0], [0.0, 10.132, 0.0], [0.0, 0.0, 10.212]], "fractional_positions": {"Sr": "0.9992 0.0107 0.0012", "Zr": "0.9823 0.9901 0.5012; 0.0131 0.7591 0.7536; 0.0133 0.7575 0.2492; 0.9842 0.4853 0.9977; 0.9820 0.4959 0.5032; 0.0142 0.2599 0.7434; 0.0093 0.2668 0.2688; 0.7661 0.9891 0.7488; 0.7649 0.9895 0.2490; 0.7389 0.7609 0.0017; 0.7339 0.7593 0.5004; 0.7643 0.4900 0.7513; 0.7641 0.4927 0.2480; 0.7300 0.2558 0.9998; 0.7296 0.2558 0.4990; 0.4837 0.9882 0.0003; 0.4821 0.9888 0.5010; 0.5167 0.7573 0.7509; 0.5152 0.7583 0.2508; 0.4893 0.4948 0.9991; 0.4836 0.4918 0.4980; 0.5160 0.2572 0.7479; 0.5136 0.2569 0.2501; 0.2631 0.9857 0.7540; 0.2630 0.9873 0.2542; 0.2351 0.7548 0.9999; 0.2315 0.7579 0.5010; 0.2650 0.4938 0.7460; 0.2639 0.4911 0.2465; 0.2526 0.2619 0.9881; 0.2361 0.2562 0.4976", "O": "0.8636 0.8520 0.8702; 0.8823 0.8535 0.6236; 0.8656 0.8568 0.3774; 0.8753 0.8427 0.1312; 0.9332 0.5854 0.8207; 0.8149 0.5910 0.5717; 0.9310 0.5885 0.3223; 0.8152 0.5833 0.0664; 0.8658 0.3496 0.8750; 0.8818 0.3570 0.6236; 0.8632 0.3563 0.3773; 0.8887 0.3502 0.1266; 0.9270 0.0931 0.7880; 0.8102 0.0850 0.5555; 0.9372 0.0873 0.3083; 0.8037 0.0963 0.0767; 0.6149 0.8937 0.8763; 0.6317 0.8927 0.6245; 0.6138 0.8925 0.3752; 0.6316 0.8947 0.1250; 0.6819 0.6573 0.8197; 0.5649 0.6589 0.5686; 0.6821 0.6580 0.3201; 0.5677 0.6597 0.0718; 0.6151 0.3936 0.8728; 0.6328 0.3927 0.6240; 0.6136 0.3933 0.3737; 0.6350 0.3916 0.1245; 0.6775 0.1563 0.8202; 0.5633 0.1573 0.5710; 0.6795 0.1589 0.3195; 0.5543 0.1605 0.0685; 0.3691 0.8537 0.8764; 0.3814 0.8556 0.6272; 0.3651 0.8531 0.3769; 0.3862 0.8571 0.1258; 0.4326 0.5917 0.8205; 0.3165 0.5908 0.5695; 0.4305 0.5881 0.3166; 0.3160 0.5845 0.0684; 0.3704 0.3594 0.8678; 0.3846 0.3548 0.6200; 0.3626 0.3557 0.3697; 0.3881 0.3575 0.1204; 0.4225 0.0963 0.8276; 0.3134 0.0899 0.5739; 0.4294 0.0900 0.3227; 0.2944 0.0872 0.0719; 0.1268 0.8803 0.8696; 0.1301 0.8956 0.6242; 0.1139 0.8919 0.3769; 0.1426 0.8757 0.1336; 0.1802 0.6514 0.8226; 0.0662 0.6589 0.5742; 0.1826 0.6548 0.3251; 0.0709 0.6426 0.0782; 0.1202 0.3904 0.8748; 0.1353 0.3921 0.6233; 0.1151 0.3987 0.3761; 0.1325 0.3548 0.1224; 0.1690 0.1491 0.8358; 0.0635 0.1647 0.5595; 0.1782 0.1576 0.3176"}}, "notes_on_the_results": {"doubts": ["The methods disagree widely on the tetragonal phase's mean static permittivity: from 41.0 to 79.3."]}, "run_times": ["one phase's search with PET-MAD, and its r²SCAN+rVV10 relaxations in our DFT code, 3 runs (95 atoms): 446 to 555 s each on 4 vCPUs (AMD EPYC).", "one phase's search with PET-MAD, and its r²SCAN+rVV10 relaxations in our DFT code, 3 runs (95 atoms): 570 to 1,305 s each on 8 vCPUs (AMD EPYC, Intel Xeon).", "r²SCAN+rVV10 relaxations and responses to fields and strains, for 3 phases, in our DFT code (95 atoms): 3,246 s on 8 vCPUs (AMD EPYC).", "the phases relaxed again in r²SCAN, in our DFT code, with steps from PET-MAD (95 atoms): 187 s on 4 vCPUs (AMD EPYC).", "r²SCAN relaxations and responses to fields and strains, for 3 phases, in our DFT code (95 atoms): 1,791 s on 8 vCPUs (AMD EPYC).", "the phases relaxed again in PBEsol, in our DFT code, with steps from PET-MAD (95 atoms): 133 s on 4 vCPUs (AMD EPYC).", "PBEsol relaxations and responses to fields and strains, for 3 phases, in our DFT code (95 atoms): 1,215 s on 8 vCPUs (AMD EPYC).", "the phases relaxed again in LDA, in our DFT code, with steps from PET-MAD (95 atoms): 161 s on 4 vCPUs (AMD EPYC).", "LDA relaxations and responses to fields and strains, for 3 phases, in our DFT code (95 atoms): 1,093 s on 8 vCPUs (AMD EPYC).", "HSE06 relaxations and responses to fields and strains, for 3 phases, in our DFT code (95 atoms): 321 s on one H200."]}